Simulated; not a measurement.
{"material": "TiCr₂ on CdS(10-10)", "family": "metallic compounds on III–V and II–VI semiconductors", "design": {"semiconductor": "CdS", "face": "(10-10)", "contact": "TiCr2"}, "name": "TiCr₂ on CdS(10-10)", "semiconductor": "CdS", "semiconductor_face": "(10-10)", "contact": "TiCr2", "contact_structure": "relaxed from COD 1525361", "contact_space_group": "P6_3/mmc", "spin": "none, so any magnetic order is left out", "terminating_element": null, "segregated_element": null, "method": "Periodic cells of alternating semiconductor and contact, each with two interfaces and its own orientation of the contact, which takes the strain. The learned potential PET-MAD chose each cell's endings and arrangement. Our DFT code then relaxed all but the semiconductor's middle in r²SCAN (PAW, 480 eV). A barrier joins r²SCAN's Fermi level to the bulk's HSE06 band edges through the electrostatic potential in that middle, with spin–orbit coupling in the valence edge. It and the interface energy are means of the cell's two interfaces. The interface energy is against the bulk semiconductor and the strained contact, whose strain energy is the learned potential's, at the chemical potentials given, which are in the middle of any range that is left free, and against the pure element for any added atoms. That with no reservoir has each cell at the potentials that favour it least, of those that the two crystals allow. A relaxation has settled once its forces are under 0.12 eV/Å and the next step promises under 0.03 eV, or once they are under 0.35 eV/Å and two steps have gained under 0.03 eV.", "check_against_measurements": {"summary": "This method failed its comparison with measurements on such contacts. Against 47 published barriers of cleanly laid contacts on III–V crystals, nearly all pure metals and two on an antimony-covered face, it was 0.30 eV off (root mean square), and 0.19 eV too low on average. The difference between two contacts on one crystal was 0.22 eV off, which is worse than the 0.17 eV of predicting none, though the difference between two semiconductors under one metal did beat that. These compounds, the ordered alloys and interface energies are unchecked. So these values are this method's, and aren't known to be a real contact's.", "properties": {}}, "notes": ["with one cell, the barrier is that of the arrangement found, and another search could give a different one", "every interface is clean and at 0 K; the search lets the outer 3 to 4 Å of each crystal mix, which for a reactive metal can take up most or all of the contact, as that may be only 11 Å thick", "the search is short and can miss the lowest arrangement, and the barriers have no image lowering or band bending", "the k-mesh is shifted to leave out the zone's centre, so states at a band's very edge aren't sampled; a negative barrier means that the Fermi level lies in the band, and its size is rough", "VASP supplied the band edges' small steps from the k-mesh to the true extrema, and the spin–orbit shift", "the comparison with measurements above has no II–VI crystal; in a separate one, electron barriers on ZnS, ZnTe and CdTe were nearly 0.4 eV too low"], "caution": "Some of these results are doubtful; see the notes after them.", "electron_barrier_eV": 0.31, "hole_barrier_eV": 1.85, "hse06_band_gap_eV": 2.16, "interface_energy_J_per_m2": 0.0, "interface_energy_with_no_reservoir_J_per_m2": 0.53, "values_are": "means over the cells", "cells_without_a_result": 0, "barrier_standard_error_eV": 0.15, "barrier_standard_error_is": "from the difference between a cell's two interfaces", "chemical_potentials_against_the_elements_eV": {"Cd": -0.81, "S": -0.81, "Ti": -0.12, "Cr": -0.06}, "cells": [{"contact_face": "(0001)", "contact_strains_percent": [-0.8, -6.9], "area_angstrom2": 56.5, "formula": "Cd25Cr38S29Ti23", "electron_barrier_eV": 0.31, "hole_barrier_eV": 1.85, "interface_energy_J_per_m2": 0.0, "rough_electron_barriers_at_the_semiconductors_upper_and_lower_faces_from_the_field_in_its_middle_eV": [0.46, 0.15], "k_mesh": [4, 4, 1], "largest_force_eV_per_angstrom": 0.107, "relaxation_settled": true, "thickest_mixed_layer_angstrom": 0.8, "contact_atoms": 61, "contact_atoms_over_3.6_angstrom_from_the_semiconductors": 39, "structure_from_the_learned_potential": {"lattice_angstrom": [[4.17, 6.778, 0.0], [-4.17, 6.778, 0.0], [2.168, -1.261, 37.369]], "species": ["Cr", "Cr", "Cr", "Cr", "Cr", "Cr", "Cr", "Cr", "Cr", "Ti", "Ti", "Ti", "S", "Cr", "Cr", "Ti", "Ti", "Ti", "S", "S", "S", "Cd", "Cd", "Cd", "S", "Cd", "S", "Cd", "S", "Cd", "S", "Cd", "S", "Cd", "S", "Cd", "S", "Cd", "S", "Cd", "S", "Cd", "S", "Cd", "S", "Cd", "S", "Cd", "S", "Cd", "S", "Cd", "S", "Cd", "S", "Cd", "S", "Cd", "S", "Cd", "S", "S", "Cd", "Cd", "S", "Cd", "Cd", "S", "S", "S", "Ti", "Ti", "Cr", "Cr", "Cr", "S", "Ti", "Ti", "Ti", "Cr", "Cr", "Cr", "Cr", "Cr", "Cr", "Cr", "Cr", "Cr", "Ti", "Ti", "Ti", "Cr", "Cr", "Cr", "Ti", "Ti", "Ti", "Cr", "Cr", "Cr", "Cr", "Cr", "Cr", "Cr", "Cr", "Cr", "Ti", "Ti", "Ti", "Cr", "Cr", "Cr", "Ti", "Ti", "Ti"], "cartesian_positions_angstrom": [[-1.015, 2.586, -14.211], [-3.006, 6.021, -14.186], [1.092, 10.474, -14.182], [1.093, 8.254, -14.168], [-3.033, 8.247, -14.163], [-0.987, 7.137, -14.104], [1.09, 3.758, -14.1], [-1.039, 11.638, -14.097], [1.105, 5.972, -14.094], [3.286, 7.108, -12.792], [-1.008, 4.816, -12.664], [-1.071, 9.405, -12.602], [0.517, 11.717, -12.236], [0.361, 2.578, -11.997], [0.434, 7.207, -11.94], [1.769, 9.302, -11.868], [-2.386, 7.116, -11.677], [1.542, 4.987, -11.532], [2.42, 7.102, -10.579], [-0.651, 5.875, -10.486], [-0.046, 9.034, -10.442], [-0.942, 3.363, -9.653], [-2.467, 9.144, -9.617], [-2.116, 6.763, -8.074], [2.08, 4.18, -7.83], [2.073, 6.752, -7.858], [-2.072, 4.232, -7.644], [0.046, 3.323, -6.512], [-0.011, 0.773, -6.668], [-0.022, 10.074, -6.598], [-0.027, 7.537, -6.708], [0.0, 0.003, -4.214], [0.0, 11.004, -4.214], [0.0, 6.781, -4.214], [0.0, 4.226, -4.214], [2.085, 3.392, -3.01], [-2.085, 7.615, -3.01], [-2.085, 3.392, -3.01], [2.085, 7.615, -3.01], [-2.085, 6.781, -0.602], [-2.085, 4.226, -0.602], [2.085, 6.781, -0.602], [2.085, 4.226, -0.602], [0.0, 10.169, 0.602], [0.0, 7.615, 0.602], [0.0, 3.392, 0.602], [0.0, 0.837, 0.602], [0.0, 6.781, 3.01], [0.0, 4.226, 3.01], [0.0, 0.003, 3.01], [0.0, 11.004, 3.01], [-2.085, 3.392, 4.214], [2.085, 7.615, 4.214], [2.085, 3.392, 4.214], [-2.085, 7.615, 4.214], [2.051, 6.766, 6.615], [2.054, 4.21, 6.629], [-2.055, 6.747, 6.59], [-2.076, 4.202, 6.604], [-0.018, 10.043, 7.634], [0.01, 0.91, 7.698], [-0.02, 7.518, 7.975], [-0.033, 3.545, 8.063], [0.107, 12.981, 9.618], [0.467, 10.588, 10.156], [-0.027, 4.679, 10.502], [0.05, 7.893, 10.525], [2.502, 7.297, 11.265], [1.688, 2.797, 11.54], [-2.356, 6.458, 11.616], [-0.372, 10.451, 12.447], [0.077, 1.31, 12.654], [-1.408, 8.065, 12.938], [-0.449, 5.929, 12.951], [2.477, 5.837, 13.003], [-1.516, 3.651, 13.17], [1.205, 8.095, 13.472], [1.126, 3.768, 13.64], [-2.989, 5.791, 13.769], [-0.877, 9.271, 15.037], [3.286, 6.998, 15.059], [-0.853, 2.426, 15.069], [1.151, 10.332, 15.077], [-0.898, 11.471, 15.093], [-2.982, 8.136, 15.098], [-0.879, 7.009, 15.152], [1.159, 5.901, 15.152], [-0.898, 4.755, 15.181], [-2.979, 5.846, 16.662], [1.199, 3.612, 16.641], [1.222, 8.128, 16.595], [-1.59, 8.119, 17.116], [2.576, 5.861, 17.119], [-1.579, 3.598, 17.109], [-0.206, 5.874, 17.662], [-0.218, 10.366, 17.622], [-0.212, 1.338, 17.62], [-2.311, 6.963, 19.161], [1.866, 4.711, 19.173], [1.866, 9.237, 19.154], [-0.186, 12.63, 19.157], [-0.176, 3.602, 19.163], [-0.179, 8.129, 19.166], [-2.303, 4.742, 19.171], [-2.305, 9.266, 19.156], [1.867, 7.017, 19.163], [-0.199, 5.869, 20.69], [-0.218, 10.376, 20.704], [-0.222, 1.333, 20.67], [-1.6, 8.122, 21.198], [2.579, 5.859, 21.215], [-1.581, 3.594, 21.215], [-2.959, 5.844, 21.665], [1.202, 3.602, 21.694], [1.181, 8.133, 21.712]]}, "structure_relaxed_in_r2scan": {"lattice_angstrom": [[4.17, 6.778, 0.0], [-4.17, 6.778, 0.0], [2.201, -1.256, 37.387]], "species": ["Cr", "Cr", "Cr", "Cr", "Cr", "Cr", "Cr", "Cr", "Cr", "Ti", "Ti", "Ti", "S", "Cr", "Cr", "Ti", "Ti", "Ti", "S", "S", "S", "Cd", "Cd", "Cd", "S", "Cd", "S", "Cd", "S", "Cd", "S", "Cd", "S", "Cd", "S", "Cd", "S", "Cd", "S", "Cd", "S", "Cd", "S", "Cd", "S", "Cd", "S", "Cd", "S", "Cd", "S", "Cd", "S", "Cd", "S", "Cd", "S", "Cd", "S", "Cd", "S", "S", "Cd", "Cd", "S", "Cd", "Cd", "S", "S", "S", "Ti", "Ti", "Cr", "Cr", "Cr", "S", "Ti", "Ti", "Ti", "Cr", "Cr", "Cr", "Cr", "Cr", "Cr", "Cr", "Cr", "Cr", "Ti", "Ti", "Ti", "Cr", "Cr", "Cr", "Ti", "Ti", "Ti", "Cr", "Cr", "Cr", "Cr", "Cr", "Cr", "Cr", "Cr", "Cr", "Ti", "Ti", "Ti", "Cr", "Cr", "Cr", "Ti", "Ti", "Ti"], "cartesian_positions_angstrom": [[-1.04, 2.568, -14.201], [-3.038, 6.026, -14.194], [1.088, 10.473, -14.195], [1.065, 8.234, -14.16], [-3.078, 8.237, -14.148], [-1.009, 7.126, -14.112], [1.052, 3.732, -14.1], [-1.067, 11.626, -14.142], [1.074, 5.964, -14.11], [3.226, 7.106, -12.819], [-1.002, 4.812, -12.681], [-1.051, 9.41, -12.649], [0.477, 11.685, -12.262], [0.346, 2.585, -12.001], [0.38, 7.189, -11.921], [1.738, 9.312, -11.91], [-2.398, 7.128, -11.771], [1.621, 4.954, -11.687], [2.38, 7.09, -10.591], [-0.721, 5.884, -10.456], [-0.057, 9.011, -10.441], [-0.99, 3.361, -9.679], [-2.48, 9.267, -9.674], [-2.08, 6.788, -8.111], [2.114, 4.188, -7.777], [2.094, 6.743, -7.868], [-2.054, 4.247, -7.606], [0.063, 3.333, -6.522], [0.02, 0.782, -6.682], [0.009, 10.071, -6.59], [-0.001, 7.539, -6.695], [0.0, 0.003, -4.214], [0.0, 11.004, -4.214], [0.0, 6.781, -4.214], [0.0, 4.226, -4.214], [2.085, 3.392, -3.01], [-2.085, 7.615, -3.01], [-2.085, 3.392, -3.01], [2.085, 7.615, -3.01], [-2.085, 6.781, -0.602], [-2.085, 4.226, -0.602], [2.085, 6.781, -0.602], [2.085, 4.226, -0.602], [0.0, 10.169, 0.602], [0.0, 7.615, 0.602], [0.0, 3.392, 0.602], [0.0, 0.837, 0.602], [0.0, 6.781, 3.01], [0.0, 4.226, 3.01], [0.0, 0.003, 3.01], [0.0, 11.004, 3.01], [-2.085, 3.392, 4.214], [2.085, 7.615, 4.214], [2.085, 3.392, 4.214], [-2.085, 7.615, 4.214], [2.065, 6.804, 6.639], [2.047, 4.26, 6.595], [-2.073, 6.772, 6.605], [-2.07, 4.229, 6.609], [-0.037, 10.081, 7.604], [0.014, 1.01, 7.684], [-0.029, 7.57, 7.964], [-0.022, 3.687, 8.142], [0.148, 13.1, 9.623], [0.313, 10.666, 10.136], [0.367, 4.823, 10.567], [0.034, 7.972, 10.54], [2.489, 7.293, 11.236], [1.61, 2.641, 11.49], [-2.319, 6.355, 11.637], [-0.47, 10.414, 12.412], [0.006, 1.259, 12.72], [-1.424, 8.031, 12.953], [-0.403, 5.881, 13.044], [2.366, 5.813, 13.02], [-1.51, 3.498, 13.181], [1.204, 8.076, 13.52], [1.12, 3.689, 13.576], [-2.983, 5.768, 13.796], [-0.913, 9.241, 15.026], [3.312, 6.969, 15.097], [-0.86, 2.395, 15.111], [1.121, 10.312, 15.065], [-0.908, 11.454, 15.058], [-2.979, 8.097, 15.101], [-0.869, 6.968, 15.136], [1.184, 5.864, 15.148], [-0.895, 4.739, 15.149], [-2.972, 5.814, 16.655], [1.185, 3.586, 16.629], [1.203, 8.116, 16.605], [-1.597, 8.106, 17.13], [2.58, 5.836, 17.141], [-1.583, 3.563, 17.098], [-0.202, 5.85, 17.65], [-0.228, 10.354, 17.615], [-0.211, 1.315, 17.636], [-2.309, 6.937, 19.171], [1.86, 4.694, 19.168], [1.86, 9.219, 19.155], [-0.177, 12.611, 19.162], [-0.181, 3.584, 19.172], [-0.181, 8.111, 19.167], [-2.302, 4.717, 19.167], [-2.312, 9.256, 19.162], [1.856, 7.006, 19.172], [-0.2, 5.856, 20.692], [-0.224, 10.368, 20.703], [-0.22, 1.322, 20.676], [-1.594, 8.108, 21.195], [2.573, 5.852, 21.218], [-1.583, 3.584, 21.228], [-2.965, 5.835, 21.678], [1.196, 3.587, 21.701], [1.178, 8.131, 21.714]]}}], "notes_on_the_results": {"notes": ["in cell 1 the two interfaces together are rich in the semiconductor's anions, as the search could choose among a face's endings and add atoms; a real contact with fewer to draw on could have another barrier", "at electron barriers under 0.18 eV the Fermi level is inside r²SCAN's own conduction band, whose electrons may hold the barrier up", "the search could add or remove atoms at the chemical potentials given, as if from a reservoir, and the interface energy includes what that gained; had the two crystals been their only source, with pure elements left over, the same cells would give 0.53 J/m², or less if those elements reacted in turn", "the calculated gap is 0.2 to 0.4 eV narrower than the measured one"]}, "run_times": ["structure search with the learned potential PET-MAD (115 atoms): 1,245 s on 16 vCPUs (AMD EPYC).", "r²SCAN relaxation in our DFT code (115 atoms): 263 s on 16 vCPUs (AMD EPYC).", "r²SCAN single point in our DFT code (115 atoms): 507 s on 16 vCPUs (AMD EPYC)."]}